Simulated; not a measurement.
{"formula": "Ba6BiSb2At3", "space_group": "C2/m", "property": "orbital make-up of the electronic states", "method": {"name": "r²SCAN+rVV10, with Löwdin's projections of the states", "program": "our DFT code", "known_error": "In our tests on 61 crystals, our DFT code and VASP agreed within 0.05 eV on a centre and 1 point on a share nine times in ten, but another choice of orbitals often changes a share by 10 to 60% of itself, and typically moves a centre by 0.1 eV, or by 0.3 for an early metal's d and 0.7 for a metal's p."}, "notes": ["Our DFT code projects the states on free atoms' orbitals, made orthogonal by Löwdin's method, and our own script averages over energy, so counts and shares are approximate.", "A shell's centre is the mean energy of the middle 80% of its filled states, over all its element's atoms, and its marks are the means around their 10% and 90% points. Its count includes its share of the bonds, so a formally empty shell has one too.", "Energies are from the valence-band top, and states are counted down to −17 eV. A shell may have gaps between its marks, so its centre is a mean and needn't be a level. Weight in a distant band can pull a mark far out, and the centre too.", "The shares of the highest filled and the lowest empty state are means over any states that are degenerate with them. Those within 0.3 eV can differ, since a flatter band nearby can outweigh that state.", "The rest of the states lies in shells that aren't named, such as most elements' outer s, or in no orbital, as between the atoms. Most metals' empty p shells aren't projected on, so their neighbours' counts and shares take in part of that weight.", "The empty d shell of Ba is projected on for the shares, and not for the counts.", "The d shell of Ba is wide enough to take in part of the neighbours' states, so its weight in the filled states can be too high.", "These states are calculated without spin–orbit coupling, which would split At 6p, Ba 5p, Bi 6p and Sb 5p, and could mix or swap the make-up of the band edges.", "The remaining notes are on the crystal's structure and ground state.", "Nearly all the compounds of At from which the hull is built are copies of like elements' compounds, so a missing competing phase is likelier than usual.", "Spin–orbit coupling, left out unless a result names it, is strong in At. In our r²SCAN tests it raised four astatides' formation energies by 0.2 eV per At atom, lowered KAtF₄'s by as much, and narrowed the astatides' gaps by up to 0.9 eV.", "The ground state's two gaps alone don't show whether spin–orbit coupling has inverted the bands.", "Without spin–orbit coupling, the gap in r²SCAN+rVV10 of a compound of Pb, Bi or Po can be far wider than the real one, as it is in PbTe and Bi₂Te₃.", "With spin–orbit coupling a gap in r²SCAN+rVV10 is usually too narrow, unless the bands are inverted, so it needn't be nearer the real one than the gap without."], "structure": {"cell": {"a": 22.251, "b": 5.093, "c": 10.214, "beta": 103.51}, "sites": [["Ba", "4i", 0.1598, 0, 0.1053], ["Ba", "4i", 0.1749, 0, 0.5631], ["Ba", "4i", 0.4914, 0, 0.7672], ["Bi", "2a", 0, 0, 0], ["Sb", "4i", 0.3331, 0, 0.6659], ["At", "2c", 0, 0, 0.5], ["At", "4i", 0.3336, 0, 0.1667]], "relaxed_in": "r²SCAN+rVV10", "starting_structure": "a guess, made by putting other elements into another crystal's structure, with its cell estimated from like compounds, by learned potentials and a fit to DFT's volumes"}, "values": {"filled_shells": {"Ba 5p": {"electrons_per_atom": 6.0, "centre_eV": -13.4, "lower_mark_eV": -13.6, "upper_mark_eV": -13.3}, "Bi 6s": {"electrons_per_atom": 1.8, "centre_eV": -8.96, "lower_mark_eV": -9.7, "upper_mark_eV": -8.9}, "Bi 6p": {"electrons_per_atom": 5.0, "centre_eV": -0.43, "lower_mark_eV": -1.1, "upper_mark_eV": -0.1}, "Sb 5s": {"electrons_per_atom": 1.8, "centre_eV": -7.38, "lower_mark_eV": -7.8, "upper_mark_eV": -7.3}, "Sb 5p": {"electrons_per_atom": 5.0, "centre_eV": -0.55, "lower_mark_eV": -1.1, "upper_mark_eV": -0.2}, "At 6p": {"electrons_per_atom": 5.7, "centre_eV": -3.48, "lower_mark_eV": null, "upper_mark_eV": -3.2}}, "shares_within_0.3_eV_of_the_valence_band_top_percent": {"Sb 5p": 34, "Bi 6p": 33, "Ba 5d": 29, "At 6p": 1, "the rest": 3}, "shares_within_0.3_eV_of_the_conduction_band_bottom_percent": {"Ba 5d": 93, "Sb 5p": 1, "At 6p": 1, "Bi 6p": 1, "the rest": 5}, "shares_of_the_highest_filled_state_percent": {"Bi 6p": 66, "Ba 5d": 28, "At 6p": 3, "Sb 5p": 1, "the rest": 2}, "shares_of_the_lowest_empty_state_percent": {"Ba 5d": 96, "the rest": 4}}, "ground_state": {"method": "r²SCAN+rVV10", "program": "our DFT code", "energy_above_hull_meV_per_atom": 0, "magnetic_order": "none"}, "notes_on_the_results": {"notes": ["Part of At 6p lies far down, among the s bands, which pull its lower mark down to −3.9 eV, so that isn't given as a value.", "The highest energy at which Ba 5p holds most of the states is −13.26 eV, and the next band begins 4.20 eV above that."]}, "run_times": {"this_property": ["Our DFT code, r²SCAN+rVV10 single point with density of states, 2 runs (12 atoms, 75 k-points, 726-point k-mesh for the density of states): 66 s to 2.9 min each on 16 vCPUs.", "Of these, the runs added for the analysis of the shells (methods run: r²SCAN+rVV10) used 18 vCPU-minutes.", "Of these, the runs added for the analysis of the band edges (methods run: r²SCAN+rVV10) used 46 vCPU-minutes.", "A calculation may also rest on runs that weren't added for it."]}}